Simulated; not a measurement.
{"formula": "Ba2Ca", "space_group": "I4/mmm", "property": "Bader charges", "method": {"name": "r²SCAN, with Bader's analysis of the density", "program": "our DFT code", "known_error": "In our tests on over 100 crystals, our DFT code's and VASP's mean charges of an element differed by 0.01 e in the median, and by about 0.3 e at most, in perchlorates, where our DFT code's match a calculation with all the electrons."}, "notes": ["A Bader charge is not an oxidation state: in a salt it's usually smaller, and in an alloy it also counts how the atoms share the space.", "Our own script averages the atoms' charges, and gives any maximum of the density on a bond between two like atoms of a non-metal or metalloid to those atoms."], "caution": "Some of these results are doubtful; see the notes after them.", "values": {"mean_charges_e": null}, "structure": {"cell": {"a": 4.836, "c": 15.149}, "sites": [["Ba", "4e", 0, 0, 0.3442], ["Ca", "2a", 0, 0, 0]], "relaxed_in": "r²SCAN", "starting_structure": "a calculated one from the Alexandria database"}, "ground_state": {"method": "r²SCAN", "program": "our DFT code", "energy_above_hull_meV_per_atom": 14, "magnetic_order": "ferromagnetic"}, "notes_on_the_results": {"notes": ["A run for this analysis departs from the ground state's: the energy differs by over 25 meV per atom and a moment differs by 0.49 μB. So one of the two isn't converged, or they are in different states. For that reason its figures, which follow, don't count as the crystal's values.", "Bader charges, in e, as each element's mean: Ba +0.47 and Ca −0.93.", "The atoms' regions have mean volumes, in Å³, of: Ba 52.6 and Ca 72.0.", "The remaining notes are on the crystal's structure and ground state.", "DFT often gives a metal weak moments that the real one lacks, so this one's may not be real."]}, "run_times": {"this_property": ["Our DFT code, r²SCAN single point with Bader charges (3 atoms, 1,200 k-points, spin-polarised): 78 s on 4 vCPUs (AMD EPYC)."]}}